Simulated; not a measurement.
{"formula": "Cr4Rh5Ir4", "space_group": "I4/m", "property": "magnetic ground state among collinear orders", "method": {"name": "r²SCAN", "program": "dft", "known_error": "On metals of V to Ni other than oxides and halides in our tests, it told rightly whether a magnet has a net moment or is an antiferromagnet in 82 of 96, made strong magnets' net moments 14% too large on average, and gave moments to 13 of 22 that have no magnetic order. Its competing phases and elements may have used any of our builds. Put on one zero, their energies agreed within 0.13 meV per atom in nine of ten, but about one magnetic run in fifty ended in another state."}, "notes": ["The moments are spins alone, and a site's is that within a sphere whose radius is about 0.4 of its atom's shortest bond.", "A label such as Rh1 counts that element's sites, in the structure's order.", "The values with spin–orbit coupling rest on a further run, with no atom moved and the spins started along c. All the others leave it out.", "r²SCAN puts the magnetic metals Cr, Fe and Co too low in energy beside many of their compounds, so one that has been made can seem unstable, most of all where that element is among its competing phases.", "Plain r²SCAN's moments in the antiferromagnetic metals that we tested were about right where the measured ones are large, but 1 to 2 μB too high where those are about 2 μB or less. Plain r²SCAN also gives moments, small or large, to many metals that have no magnetic order."], "caution": "Some of these results are doubtful; see the notes after them.", "values": {"magnetic_order": "antiferromagnetic", "kind_of_order_is_decided_in_this_method": true, "net_moment_μB_per_formula_unit": 0.0, "site_moments_μB": {"Cr": [2.65, -2.65], "Rh1": [0.17, -0.17], "Rh2": [0.24, -0.24]}, "with_spin_orbit": {"sizes_of_spin_moments_μB": {"Cr": 2.65, "Rh": 0.23}}, "without_it_on_the_same_k_points": {"sizes_of_spin_moments_μB": {"Cr": 2.64, "Rh": 0.24}}, "list_of_orders": [{"order": "the ground state's order (spins opposed in all of the Cr–Cr pairs at 2.80 Å, none at 3.70 Å and none at 3.81 Å)", "energy_meV_per_magnetic_atom": -78}, {"order": "spins opposed in half of the Cr–Cr pairs at 2.80 Å, all at 3.70 Å and all at 3.81 Å", "energy_meV_per_magnetic_atom": -16.9}, {"order": "parallel spins", "energy_meV_per_magnetic_atom": 0}, {"order": "spins opposed in all of the Cr–Cr pairs at 2.80 Å, half at 3.70 Å and none at 3.81 Å", "energy_meV_per_magnetic_atom": 9.0}]}, "structure": {"cell": {"a": 9.664, "c": 3.808}, "sites": [["Cr", "8h", 0.1513, 0.2263, 0], ["Rh", "2a", 0, 0, 0], ["Rh", "8h", 0.3083, 0.4597, 0], ["Ir", "8h", 0.0795, 0.616, 0]], "relaxed_in": "r²SCAN", "starting_structure": "a calculated one from the Alexandria database"}, "ground_state": {"method": "r²SCAN", "program": "dft", "energy_above_hull_meV_per_atom": 43}, "notes_on_the_results": {"notes": ["By their coarse meshes of k-points, the list's energies can be several meV off.", "Spins are opposed in all of the Cr–Cr pairs at 2.73 Å and in none at 3.72 Å. The spins form alternating (001) layers, 1.9 Å apart.", "This is the lowest state found from 12 collinear starts. The list's distances and energies, per Cr, are from rougher runs with fewer k-points, on the structure relaxed from parallel spins. With the two compared states relaxed and with the full k-points, this state lies 87 meV per Cr below parallel spins. The list leaves out further states, from +26 up."]}}